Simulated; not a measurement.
{"formula": "La2PdAl", "space_group": "P4/mmm", "property": "Bader charges", "method": {"name": "r²SCAN, with Bader's analysis of the density", "program": "our DFT code", "known_error": "In our tests on over 100 crystals, our DFT code's and VASP's mean charges of an element differed by 0.01 e in the median, and by about 0.3 e at most, in perchlorates, where our DFT code's match a calculation with all the electrons."}, "notes": ["A Bader charge is not an oxidation state: in a salt it's usually smaller, and in an alloy it also counts how the atoms share the space.", "Our own script averages the atoms' charges, and gives any maximum of the density on a bond between two like atoms of a non-metal or metalloid to those atoms.", "Electrons between the atoms, as in an electride, count as an atom's unless the density has a maximum there."], "structure": {"cell": {"a": 3.684, "c": 7.733}, "sites": [["La", "2g", 0, 0, 0.2346], ["Pd", "1c", 0.5, 0.5, 0], ["Al", "1d", 0.5, 0.5, 0.5]], "relaxed_in": "r²SCAN", "starting_structure": "a calculated one from the Alexandria database"}, "values": {"mean_charges_e": {"La": 1.23, "Pd": -1.39, "Al": -1.07}, "mean_basin_volumes_Å3": {"La": 23.9, "Pd": 27.3, "Al": 29.8}}, "ground_state": {"method": "r²SCAN", "program": "our DFT code", "energy_above_hull_meV_per_atom": 99, "magnetic_order": "none"}, "run_times": {"this_property": ["Our DFT code, r²SCAN single point with Bader charges (4 atoms, 1,944 k-points): 13 s on 4 vCPUs (AMD EPYC)."]}}